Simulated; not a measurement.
{"formula": "UH4C8O6", "space_group": "P-1", "property": "Bader charges", "method": {"name": "r²SCAN+rVV10, with Bader's analysis of the density", "program": "our DFT code", "known_error": "In our tests on over 100 crystals, our DFT code's and VASP's mean charges of an element differed by 0.01 e in the median, and by about 0.3 e at most, in perchlorates, where our DFT code's match a calculation with all the electrons."}, "notes": ["Sites are numbered by element in the order of the structure's list, and are given only where an element's atoms differ by 0.05 e or more.", "A Bader charge is not an oxidation state: in a salt it's usually smaller, and in an alloy it also counts how the atoms share the space.", "Our own script averages the atoms' charges, and gives any maximum of the density on a bond between two like atoms of a non-metal or metalloid to those atoms.", "The values leave out spin–orbit coupling.", "The remaining notes are on the crystal's structure and ground state.", "The gap in r²SCAN+rVV10 is typically 20 to 30% too narrow, by our tests.", "With spin–orbit coupling a gap in r²SCAN+rVV10 is usually too narrow, so it needn't be nearer the real one than the gap without."], "values": {"mean_charges_e": {"U": 3.11, "H": 0.1, "C": 0.41, "O": -1.13}, "charges_of_unlike_sites_e": {"C1": -0.01, "C2": -0.01, "C3": 1.68, "C4": -0.01, "O1": -0.91, "O2": -1.24, "O3": -1.25}, "mean_basin_volumes_Å3": {"U": 15.3, "H": 6.0, "C": 9.3, "O": 16.3}}, "structure": {"cell": {"a": 5.04, "b": 5.535, "c": 8.326, "alpha": 90.61, "beta": 86.69, "gamma": 69.89}, "sites": [["U", "1a", 0, 0, 0], ["H", "2i", 0.2189, 0.2105, 0.4947], ["H", "2i", 0.285, 0.4395, 0.2493], ["C", "2i", 0.3413, 0.3374, 0.4958], ["C", "2i", 0.3772, 0.4661, 0.3594], ["C", "2i", 0.4235, 0.237, 0.7838], ["C", "2i", 0.4642, 0.371, 0.6366], ["O", "2i", 0.0092, 0.7335, 0.8762], ["O", "2i", 0.238, 0.1309, 0.789], ["O", "2i", 0.4226, 0.7674, 0.1]], "relaxed_in": "r²SCAN+rVV10", "starting_structure": "a measured one from the Crystallography Open Database"}, "ground_state": {"method": "r²SCAN+rVV10", "program": "our DFT code", "energy_above_hull_meV_per_atom": 165, "magnetic_order": "none"}, "notes_on_the_results": {"notes": ["The basins leave out 3% of the cell, where the density is under 0.001 electrons per bohr³."]}, "run_times": {"this_property": ["Our DFT code, r²SCAN+rVV10 single point with Bader charges (19 atoms, 180 k-points): 15 s on 16 vCPUs (AMD EPYC)."]}}